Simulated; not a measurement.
{"material": "Au(001) on Ni₂Si(101) (Co₂Si structure)", "family": "metal films on silicides and a germanide", "design": {"metal": "Au(001)", "substrate": "Ni2Si(101)"}, "interface": "Au(001) on Ni₂Si(101) (Co₂Si structure)", "metal_structure": "fcc", "model": "A clean film on a clean face, at 0 K. It is strained to a common cell with at least six of its atoms to a layer, and never to a smaller one or a multiple of that, even where the two lattices match, so it usually meets the face at many different sites. The work of adhesion is the work to part them, or twice the metal's surface energy if that is less. The contact angle follows from it by the Young–Dupré equation.", "method": "r²SCAN+rVV10 with PAW at 450 eV, in the DFT code. The learned potential PET-MAD searched for the face's reconstruction and the film's placing, and DFT relaxed the lowest that it found, with the ceramic's lower half held and the film's outer layers rigid. There is no dipole correction. Each material's crystal and surface energy, and an insulator's band edges, were calculated once beforehand, and aren't among this design's timed runs.", "check_against_measurements": {"summary": "No measurement of wetting was found for these crystals, so the values are unchecked. On insulating oxides and halides, the same method's changes were 0.73 J/m² off, against 0.84 for predicting none.", "properties": {}}, "known_limit": "The work to part is the strained film's, while the metal's surface energy is the unstrained one. The contact angle, the cap on the work of adhesion and any interface energy therefore mix the two, and may be biased where the strain changes the film's area by over 5%, as it does in this cell. The size of that bias wasn't calculated.", "caution": "Some of these results are doubtful; see the notes after them.", "work_of_adhesion_J_per_m2": 2.79, "work_to_part_J_per_m2": 2.91, "work_to_part_before_sides_relax_J_per_m2": 3.13, "work_to_part_by_PET_MAD_J_per_m2": 2.24, "given_back_as_sides_relax_J_per_m2": {"film": 0.14, "ceramic": 0.07}, "contact_angle_degrees": 0, "metal_surface_energy_J_per_m2": 1.39, "ceramic_surface_energy_mean_of_both_faces_J_per_m2": 2.36, "first_layer_above_highest_ceramic_atom_angstrom": 1.81, "first_layer_to_nearest_ceramic_atom": {"Au–Si": {"least_angstrom": 2.38, "mean_angstrom": 2.77, "film_atoms": 12, "film_atoms_near_the_least": 8, "near_means_within_angstrom": 0.35}, "Au–Ni": {"least_angstrom": 2.56, "mean_angstrom": 2.64, "film_atoms": 12, "film_atoms_near_the_least": 12, "near_means_within_angstrom": 0.35}}, "in_the_top_angstrom_of_a_cell_of_the_bare_face": "2 Si and 3 Ni", "area_angstrom2": 94.7, "film_principal_strains": [-0.0174, -0.0446], "angle_as_laid_between_film_shortest_in_plane_bond_and_face_shortest_repeat_degrees": 0.0, "k_mesh": [3, 3, 1], "crystals": ["Ni₂Si is indexed in Pnma, with a = 4.908 Å, b = 3.693 Å, c = 6.997 Å, as DFT relaxed it. It started from the Crystallography Open Database's entry 2310985, which PET-MAD relaxed first."], "structure_relaxed_by_PET_MAD": {"cell_angstrom": [[-8.547, 0.0, 0.0], [0.0, -11.08, 0.0], [0.0, 0.0, 30.502]], "elements": ["Si", "Si", "Si", "Ni", "Ni", "Ni", "Ni", "Ni", "Ni", "Ni", "Ni", "Ni", "Si", "Si", "Si", "Ni", "Ni", "Ni", "Ni", "Ni", "Ni", "Si", "Si", "Si", "Ni", "Ni", "Ni", "Ni", "Ni", "Ni", "Ni", "Ni", "Ni", "Si", "Si", "Si", "Si", "Si", "Si", "Ni", "Ni", "Ni", "Ni", "Ni", "Ni", "Ni", "Ni", "Ni", "Si", "Si", "Si", "Ni", "Ni", "Ni", "Ni", "Ni", "Ni", "Si", "Si", "Si", "Ni", "Ni", "Ni", "Ni", "Ni", "Ni", "Ni", "Ni", "Ni", "Si", "Si", "Si", "Si", "Si", "Si", "Ni", "Ni", "Ni", "Ni", "Ni", "Ni", "Ni", "Ni", "Ni", "Si", "Si", "Si", "Ni", "Ni", "Ni", "Ni", "Ni", "Ni", "Si", "Si", "Si", "Ni", "Ni", "Ni", "Ni", "Ni", "Ni", "Ni", "Ni", "Ni", "Si", "Si", "Si", "Au", "Au", "Au", "Au", "Au", "Au", "Au", "Au", "Au", "Au", "Au", "Au", "Au", "Au", "Au", "Au", "Au", "Au", "Au", "Au", "Au", "Au", "Au", "Au", "Au", "Au", "Au", "Au", "Au", "Au", "Au", "Au", "Au", "Au", "Au", "Au", "Au", "Au", "Au", "Au", "Au", "Au", "Au", "Au", "Au", "Au", "Au", "Au"], "positions_angstrom": [[-4.565, -6.465, 5.5], [-4.565, -2.772, 5.5], [-4.565, -10.158, 5.5], [-2.954, -4.619, 5.728], [-2.954, -0.926, 5.728], [-2.954, -8.312, 5.728], [-6.806, -6.465, 6.047], [-6.806, -2.772, 6.047], [-6.806, -10.158, 6.047], [-0.358, -4.619, 5.968], [-0.358, -0.926, 5.968], [-0.358, -8.312, 5.968], [-1.615, -6.465, 5.98], [-1.615, -2.772, 5.98], [-1.615, -10.159, 5.98], [-5.164, -4.618, 6.659], [-5.164, -0.925, 6.659], [-5.164, -8.312, 6.659], [-3.466, -6.464, 7.516], [-3.466, -2.771, 7.516], [-3.466, -10.158, 7.516], [-7.253, -4.617, 7.457], [-7.253, -0.924, 7.457], [-7.253, -8.311, 7.457], [-0.068, -6.464, 7.761], [-0.068, -2.771, 7.761], [-0.068, -10.157, 7.761], [-1.872, -4.617, 7.993], [-1.872, -0.924, 7.993], [-1.872, -8.31, 7.993], [-5.942, -6.464, 8.396], [-5.942, -2.771, 8.396], [-5.942, -10.157, 8.396], [-4.159, -4.617, 8.668], [-4.159, -0.924, 8.668], [-4.159, -8.31, 8.668], [-1.65, -6.463, 9.381], [-1.65, -2.77, 9.381], [-1.65, -10.157, 9.381], [-8.43, -4.617, 9.55], [-8.43, -0.924, 9.55], [-8.43, -8.31, 9.55], [-3.958, -6.463, 10.061], [-3.958, -2.77, 10.061], [-3.958, -10.157, 10.061], [-5.89, -4.617, 10.109], [-5.89, -0.924, 10.109], [-5.89, -8.31, 10.109], [-7.248, -6.463, 10.306], [-7.248, -2.77, 10.306], [-7.248, -10.156, 10.306], [-2.325, -4.616, 10.574], [-2.325, -0.923, 10.574], [-2.325, -8.31, 10.574], [-0.704, -6.463, 11.462], [-0.7, -2.768, 11.465], [-0.701, -10.157, 11.464], [-4.294, -4.618, 11.776], [-4.29, -0.923, 11.78], [-4.293, -8.307, 11.778], [-5.663, -6.463, 11.963], [-5.657, -2.771, 11.968], [-5.657, -10.154, 11.97], [-7.588, -4.624, 11.97], [-7.587, -0.922, 11.964], [-7.589, -8.3, 11.972], [-3.078, -6.462, 12.427], [-3.066, -2.778, 12.42], [-3.066, -10.149, 12.42], [-1.328, -4.608, 12.691], [-1.34, -0.923, 12.694], [-1.332, -8.316, 12.69], [-7.507, -6.46, 13.365], [-7.524, -2.776, 13.323], [-7.525, -10.147, 13.324], [-5.702, -4.628, 13.678], [-5.704, -0.924, 13.684], [-5.701, -8.295, 13.68], [-1.237, -6.463, 14.074], [-1.253, -2.76, 14.138], [-1.253, -10.166, 14.135], [-3.038, -4.605, 14.21], [-3.094, -0.922, 14.175], [-3.042, -8.318, 14.209], [-4.383, -6.46, 14.452], [-4.392, -2.782, 14.463], [-4.393, -10.141, 14.458], [-8.144, -4.602, 14.585], [-8.138, -0.922, 14.535], [-8.145, -8.32, 14.583], [-6.449, -6.459, 15.372], [-6.458, -2.788, 15.325], [-6.456, -10.135, 15.324], [-1.508, -4.598, 16.001], [-1.522, -0.917, 15.868], [-1.513, -8.32, 16.0], [-2.79, -6.457, 16.063], [-2.871, -2.778, 16.15], [-2.876, -10.142, 16.146], [-4.787, -4.638, 16.012], [-4.757, -0.923, 16.005], [-4.784, -8.275, 16.015], [-0.172, -6.461, 16.286], [-0.138, -2.739, 16.399], [-0.136, -10.172, 16.394], [-7.017, -4.63, 16.607], [-7.001, -0.921, 16.505], [-7.013, -8.288, 16.601], [-10.259, -14.702, 18.443], [-8.634, -11.987, 18.374], [-10.259, -9.299, 18.44], [-10.221, -17.54, 18.496], [-7.39, -14.607, 18.704], [-5.618, -11.981, 18.496], [-7.388, -9.367, 18.707], [-7.289, -17.531, 18.48], [-13.06, -14.677, 18.368], [-11.465, -11.999, 18.07], [-13.058, -9.293, 18.379], [-13.03, -17.528, 18.054], [-11.685, -16.155, 20.654], [-11.74, -13.375, 20.654], [-11.731, -10.615, 20.655], [-11.674, -7.836, 20.659], [-8.847, -16.151, 20.734], [-8.92, -13.373, 20.788], [-8.913, -10.594, 20.79], [-8.837, -7.817, 20.736], [-5.938, -16.148, 20.664], [-6.015, -13.38, 20.856], [-6.005, -10.574, 20.856], [-5.928, -7.805, 20.669], [-10.281, -14.743, 22.952], [-10.281, -11.973, 22.952], [-10.281, -9.203, 22.952], [-10.281, -17.513, 22.952], [-7.432, -14.743, 22.952], [-7.432, -11.973, 22.952], [-7.432, -9.203, 22.952], [-7.432, -17.513, 22.952], [-13.13, -14.743, 22.952], [-13.13, -11.973, 22.952], [-13.13, -9.203, 22.952], [-13.13, -17.513, 22.952], [-11.706, -16.128, 25.002], [-11.706, -13.358, 25.002], [-11.706, -10.588, 25.002], [-11.706, -7.818, 25.002], [-8.857, -16.128, 25.002], [-8.857, -13.358, 25.002], [-8.857, -10.588, 25.002], [-8.857, -7.818, 25.002], [-6.008, -16.128, 25.002], [-6.008, -13.358, 25.002], [-6.008, -10.588, 25.002], [-6.008, -7.818, 25.002]]}, "structure_relaxed_by_DFT": {"cell_angstrom": [[-8.547, 0.0, 0.0], [0.0, -11.08, 0.0], [0.0, 0.0, 30.502]], "elements": ["Si", "Si", "Si", "Ni", "Ni", "Ni", "Ni", "Ni", "Ni", "Ni", "Ni", "Ni", "Si", "Si", "Si", "Ni", "Ni", "Ni", "Ni", "Ni", "Ni", "Si", "Si", "Si", "Ni", "Ni", "Ni", "Ni", "Ni", "Ni", "Ni", "Ni", "Ni", "Si", "Si", "Si", "Si", "Si", "Si", "Ni", "Ni", "Ni", "Ni", "Ni", "Ni", "Ni", "Ni", "Ni", "Si", "Si", "Si", "Ni", "Ni", "Ni", "Ni", "Ni", "Ni", "Si", "Si", "Si", "Ni", "Ni", "Ni", "Ni", "Ni", "Ni", "Ni", "Ni", "Ni", "Si", "Si", "Si", "Si", "Si", "Si", "Ni", "Ni", "Ni", "Ni", "Ni", "Ni", "Ni", "Ni", "Ni", "Si", "Si", "Si", "Ni", "Ni", "Ni", "Ni", "Ni", "Ni", "Si", "Si", "Si", "Ni", "Ni", "Ni", "Ni", "Ni", "Ni", "Ni", "Ni", "Ni", "Si", "Si", "Si", "Au", "Au", "Au", "Au", "Au", "Au", "Au", "Au", "Au", "Au", "Au", "Au", "Au", "Au", "Au", "Au", "Au", "Au", "Au", "Au", "Au", "Au", "Au", "Au", "Au", "Au", "Au", "Au", "Au", "Au", "Au", "Au", "Au", "Au", "Au", "Au", "Au", "Au", "Au", "Au", "Au", "Au", "Au", "Au", "Au", "Au", "Au", "Au"], "positions_angstrom": [[-4.565, -6.465, 5.5], [-4.565, -2.772, 5.5], [-4.565, -10.158, 5.5], [-2.954, -4.619, 5.728], [-2.954, -0.926, 5.728], [-2.954, -8.312, 5.728], [-6.806, -6.465, 6.047], [-6.806, -2.772, 6.047], [-6.806, -10.158, 6.047], [-0.358, -4.619, 5.968], [-0.358, -0.926, 5.968], [-0.358, -8.312, 5.968], [-1.615, -6.465, 5.98], [-1.615, -2.772, 5.98], [-1.615, -10.159, 5.98], [-5.164, -4.618, 6.659], [-5.164, -0.925, 6.659], [-5.164, -8.312, 6.659], [-3.466, -6.464, 7.516], [-3.466, -2.771, 7.516], [-3.466, -10.158, 7.516], [-7.253, -4.617, 7.457], [-7.253, -0.924, 7.457], [-7.253, -8.311, 7.457], [-0.068, -6.464, 7.761], [-0.068, -2.771, 7.761], [-0.068, -10.157, 7.761], [-1.872, -4.617, 7.993], [-1.872, -0.924, 7.993], [-1.872, -8.31, 7.993], [-5.942, -6.464, 8.396], [-5.942, -2.771, 8.396], [-5.942, -10.157, 8.396], [-4.159, -4.617, 8.668], [-4.159, -0.924, 8.668], [-4.159, -8.31, 8.668], [-1.65, -6.463, 9.381], [-1.65, -2.77, 9.381], [-1.65, -10.157, 9.381], [-8.43, -4.617, 9.55], [-8.43, -0.924, 9.55], [-8.43, -8.31, 9.55], [-3.958, -6.463, 10.061], [-3.958, -2.77, 10.061], [-3.958, -10.157, 10.061], [-5.89, -4.617, 10.109], [-5.89, -0.924, 10.109], [-5.89, -8.31, 10.109], [-7.248, -6.463, 10.306], [-7.248, -2.77, 10.306], [-7.248, -10.156, 10.306], [-2.325, -4.616, 10.574], [-2.325, -0.923, 10.574], [-2.325, -8.31, 10.574], [-0.709, -6.461, 11.456], [-0.705, -2.77, 11.459], [-0.705, -10.152, 11.459], [-4.298, -4.617, 11.735], [-4.292, -0.921, 11.742], [-4.298, -8.304, 11.735], [-5.662, -6.461, 11.942], [-5.656, -2.773, 11.947], [-5.656, -10.149, 11.947], [-7.606, -4.624, 11.985], [-7.602, -0.921, 11.974], [-7.606, -8.298, 11.985], [-3.102, -6.46, 12.453], [-3.091, -2.78, 12.441], [-3.091, -10.14, 12.44], [-1.357, -4.61, 12.664], [-1.351, -0.921, 12.663], [-1.356, -8.311, 12.664], [-7.445, -6.46, 13.371], [-7.466, -2.771, 13.331], [-7.466, -10.149, 13.331], [-5.647, -4.626, 13.658], [-5.644, -0.92, 13.651], [-5.648, -8.293, 13.658], [-1.186, -6.46, 14.054], [-1.202, -2.758, 14.1], [-1.202, -10.162, 14.099], [-3.011, -4.608, 14.222], [-3.063, -0.92, 14.161], [-3.012, -8.31, 14.22], [-4.36, -6.459, 14.491], [-4.36, -2.782, 14.488], [-4.361, -10.137, 14.488], [-8.118, -4.601, 14.559], [-8.1, -0.92, 14.516], [-8.117, -8.318, 14.559], [-6.435, -6.458, 15.378], [-6.427, -2.786, 15.322], [-6.427, -10.133, 15.322], [-1.473, -4.592, 15.954], [-1.497, -0.917, 15.816], [-1.474, -8.322, 15.951], [-2.755, -6.457, 16.073], [-2.833, -2.777, 16.144], [-2.834, -10.137, 16.144], [-4.769, -4.643, 16.014], [-4.732, -0.92, 15.989], [-4.768, -8.272, 16.013], [-0.151, -6.458, 16.269], [-0.115, -2.734, 16.365], [-0.114, -10.178, 16.363], [-6.992, -4.618, 16.563], [-6.958, -0.92, 16.48], [-6.989, -8.299, 16.561], [-10.218, -14.678, 18.402], [-8.568, -11.99, 18.324], [-10.223, -9.308, 18.398], [-10.161, -17.533, 18.451], [-7.357, -14.611, 18.654], [-5.555, -11.982, 18.45], [-7.364, -9.367, 18.658], [-7.217, -17.531, 18.408], [-13.031, -14.664, 18.333], [-11.39, -11.995, 18.027], [-13.033, -9.309, 18.339], [-12.967, -17.529, 18.068], [-11.666, -16.145, 20.548], [-11.746, -13.365, 20.564], [-11.748, -10.608, 20.562], [-11.669, -7.827, 20.55], [-8.823, -16.157, 20.633], [-8.93, -13.381, 20.702], [-8.934, -10.591, 20.703], [-8.826, -7.815, 20.634], [-5.908, -16.155, 20.577], [-6.022, -13.384, 20.769], [-6.024, -10.587, 20.772], [-5.912, -7.817, 20.577], [-10.294, -14.751, 22.803], [-10.294, -11.981, 22.803], [-10.294, -9.211, 22.803], [-10.294, -17.521, 22.803], [-7.445, -14.751, 22.803], [-7.445, -11.981, 22.803], [-7.445, -9.211, 22.803], [-7.445, -17.521, 22.803], [-13.143, -14.751, 22.803], [-13.143, -11.981, 22.803], [-13.143, -9.211, 22.803], [-13.143, -17.521, 22.803], [-11.719, -16.136, 24.853], [-11.719, -13.366, 24.853], [-11.719, -10.596, 24.853], [-11.719, -7.826, 24.853], [-8.87, -16.136, 24.853], [-8.87, -13.366, 24.853], [-8.87, -10.596, 24.853], [-8.87, -7.826, 24.853], [-6.021, -16.136, 24.853], [-6.021, -13.366, 24.853], [-6.021, -10.596, 24.853], [-6.021, -7.826, 24.853]]}, "work_of_adhesion_is_capped": "The calculated work to part is larger than the metal's own work of cohesion, so the work of adhesion is the latter. The work to part is the interface's, and a margin of under about 0.1 J/m² doesn't settle which would break first.", "notes_on_the_results": {"warnings": ["The first layer's atoms have moved sideways against one another by 0.7 Å in rms, so that layer has turned or rearranged under the rest of the film, and the results are for that structure. In PET-MAD this placing takes 2.24 J/m² to part, against a median of 2.23 for all 16."]}, "run_times": ["search of a film's placings with PET-MAD (156 atoms): 154 s on 16 vCPUs (AMD EPYC).", "r²SCAN+rVV10 relaxation of a slab, 5 runs (48 to 156 atoms): 128 to 440 s each on 16 vCPUs (AMD EPYC, Intel Xeon)."]}